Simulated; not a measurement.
{"formula": "Ac2TiVO6", "space_group": "P2_1/c", "property": "effective masses", "method": {"name": "r²SCAN+U without spin–orbit coupling or phonons, as the bare bands' conductivity masses, averaged over each edge's carriers at 300 K", "program": "The DFT code and BoltzTraP2 26.3.1"}, "notes": ["A carrier's mass is the harmonic mean over directions.", "The distance to the next band is the least at one k-point, among the states within 0.1 eV of the edge.", "The masses are averaged over magnetic domains.", "The moments are held in their order, which a real crystal may have lost at 300 K. Another order, even of nearly the same energy, can halve or double a heavy mass.", "These masses can depend strongly on the U, and with the same U two codes differed by a quarter in one of our tests. Real carriers in such a crystal may hop as small polarons, which are left out.", "The remaining notes are on the crystal's structure and ground state.", "In our tests on oxides, the gap in r²SCAN with a U missed measured ones by 0.5 eV on average, and was about as often too wide as too narrow.", "r²SCAN+U can choose the wrong magnetic order, or give one to a crystal that really has none."], "caution": "Some of these results are doubtful; see the notes after them.", "structure": {"cell": {"a": 5.702, "b": 5.652, "c": 9.817, "beta": 125.4}, "sites": [["Ac", "4e", 0.2472, 0.0123, 0.7502], ["Ti", "2a", 0, 0, 0], ["V", "2d", 0.5, 0, 0.5], ["O", "4e", 0.1954, 0.2402, 0.4692], ["O", "4e", 0.2273, 0.7278, 0.4696], ["O", "4e", 0.3003, 0.0051, 0.2424]], "relaxed_in": "r²SCAN+U (U = 1.4 eV on Ti and 1 eV on V)", "starting_structure": "a calculated one from the Alexandria database"}, "values": {"electron_mass_mₑ": 1.6, "electron_masses_by_direction_mₑ": {"normal to the ab plane": 1.1, "along a": 2.1, "along b": 2.1}, "electron_density_of_states_mass_mₑ": 3.0, "effective_density_of_conduction_states_at_300_K_per_cm3": 1.3e+20, "distance_to_the_next_conduction_band_of_its_spin_eV": 0.12, "hole_mass_mₑ": 3.8, "hole_masses_by_direction_mₑ": {"normal to the ab plane": 2.5, "along a": 5.0, "along b": 5.1}, "hole_density_of_states_mass_mₑ": 5.5, "effective_density_of_valence_states_at_300_K_per_cm3": 3.2e+20, "distance_to_the_next_valence_band_of_its_spin_eV": 0.1}, "ground_state": {"method": "r²SCAN+U", "program": "dft", "energy_above_hull_meV_per_atom": 0, "magnetic_order": "antiferromagnetic"}, "notes_on_the_results": {"notes": ["The magnetic cell is twice as large as the crystal's primitive cell. That folds the bands, so the next band can be the same one, brought from another wavevector.", "The remaining notes are on the crystal's structure and ground state.", "The lowest calculated mixture of competing phases rests on the fitted energy of V, with which that metal's compounds are usually off by 0.1 eV for each of its atoms, and seldom by over 0.3. Alloys and other metal-rich compounds of V are left out in r²SCAN+U, and one of them might lower the mixture.", "In its magnetic order, a distortion shifts atoms by up to 0.02 Å, which is averaged out in the structure that is given."], "on_the_method": {"known_error": "We have no test on magnets or on bands as narrow as its holes', whose masses depend strongly on the functional and the U, and whose real carriers often hop as small polarons."}}, "run_times": {"this_property": ["r²SCAN+U single point with band energies, 6 runs (40 atoms, 96 k-points, spin-polarised): from 2.7 min (bands at 14 k-points) to 15 min (bands at 320 k-points) on 16 vCPUs, summing to 59 min.", "BoltzTraP2, band interpolation and Boltzmann transport (40 atoms, 36 bands, 601 irreducible k-points): 41 s on 4 vCPUs (Intel Xeon).", "Together these used 16 vCPU-hours."]}}